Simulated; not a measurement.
{"material": "amorphous Mg₀.₉La₀.₁O₀.₆₄N₀.₂₇ on Si", "family": "amorphous insulators on silicon, germanium and other cubic channels", "design": {"channel": "Si", "host": "Mg", "guest": "La", "share": 0.1, "nitrogen": 0.3}, "what": "one periodic stack of amorphous Mg₀.₉La₀.₁O₀.₆₄N₀.₂₇ and Si(001), with two interfaces", "formula": "La8Mg71N26O60Si88", "method": "A stack is periodic, with two abrupt interfaces on Si(001), and has no native oxide, interlayer, hydrogen or fixed charge. The insulator has just enough extra anions to take the electrons of the faces' cut bonds. The insulator was melted and quenched between the faces by the learned potential PET-MAD, with every mass set to 25 u, under restraints that keep the channel whole, its back bonds free of anions, the anions apart and the film unpolarised. Then r²SCAN relaxed it for up to about eight steps at one k-point, with the channel's inner planes held, and lined up the two sides by the potentials at their atoms. The insulator's edges are medians over 6 cells of the glass alone, which PET-MAD quenched and r²SCAN relaxed. They are from PBE0 with 1/ε∞ of exact exchange, in one snapshot of PET-MAD's zero-point and 300 K vibrations. The channel's edges are HSE06's at r²SCAN's lattice, with the valence edge raised as spin–orbit coupling raises r²SCAN's. The code is our DFT code, but for the channel's lattice and spin–orbit shift and the glass's ε∞, which are VASP's.", "check_against_measurements": {"summary": "This method failed its check, against internal photoemission from one group on 12 channels and photoemission from seven groups on silicon. Between channels, a change in the insulator's conduction edge over the channel's valence edge was 0.68 eV off (root mean square), where 0.5 was allowed and predicting no change gives 0.70. A change of insulator was 0.69 eV off for electrons, against 0.64, and 0.87 for holes, against 0.92. Without silica, both were about twice as far off as predicting no change. Against internal photoemission, the conduction edges of insulators other than silica lay 0.5 eV too low on silicon, on average, and 0.5 eV too high on germanium. Barriers for holes were 0.7 eV too high on average, and Al₂O₃'s and HfO₂'s on silicon 0.9 to 2.3 eV too high. Nine of the alloy channels weren't compared, SiGe among them. The channel's gap, which the barrier for electrons subtracts, is unchecked, as are the density, the permittivity and the bonds.", "properties": {}}, "caveats": ["The potential feels no long-range field, and it sets where the ions near the interface end up, and so the interface's dipole. Melting eight pairs again in r²SCAN moved their mean barriers by up to 0.7 eV, and the standard errors leave that out.", "A stack has a gap if r²SCAN gives it over 0.3 eV at its one k-point. The others are averaged in, and the mean is unsound if they are the majority.", "By our own rule, a cell is partly crystallised if its cations' strongest Bragg peak is over half a perfect crystal's. Glassy ones have 0.15 to 0.4 of it, and some lie between.", "The hybrid's gaps of these glasses can miss those of real films by about 2 eV either way. Silica's is 9.9 eV against a measured 8.9 (Afanas'ev and Stesmans, 2000)."], "against_photoemission": "This very pair wasn't compared. In the check's MgO on Si, the insulator's conduction edge over the channel's valence edge is 0.80 eV below one group's measured value, and the barrier for holes is 0.31 eV above what follows from that group's gap of the insulator. Nitrogen moves the valence edge, and this design may miss by another amount.", "this_stack": {"electron_barrier_ev": 0.692, "hole_barrier_ev": 1.388, "r2scan_gap_at_one_k_point_ev": 0.019}, "mean_of_all_stacks": {"electron_barrier_ev": 0.457, "hole_barrier_ev": 1.623, "percent_with_a_gap": 80.0}, "partly_crystallised": false, "strongest_bragg_peak_of_the_cations": 0.263, "mean_atom_of_the_channel_faces": {"bonds_to_insulator_anions": 1.875, "bonds_to_insulator_cations": 0.25, "bonds_along_the_face": 0.125, "share_with_under_four_bonds": 0.0}, "largest_force_left_ev_angstrom": 0.234, "quench_ps": 14.1, "structure_from_learned_potential": {"lattice_angstrom": [[10.88, 0.0, 0.0], [0.0, 10.88, 0.0], [0.0, 0.0, 33.589]], "sites_fractional": [["Si", 0.9724, 0.9736, 0.4045], ["Si", 0.2765, 0.2854, 0.4045], ["Si", 0.0214, 0.5175, 0.41], ["Si", 0.2184, 0.7243, 0.4026], ["Si", 0.5329, 0.0139, 0.4113], ["Si", 0.7298, 0.2187, 0.4093], ["Si", 0.4738, 0.5036, 0.4053], ["Si", 0.7885, 0.7637, 0.4125], ["Si", 0.1232, 0.3773, 0.3646], ["Si", 0.3809, 0.1224, 0.3684], ["Si", 0.1205, 0.8756, 0.3637], ["Si", 0.3684, 0.6288, 0.3609], ["Si", 0.6306, 0.3827, 0.3708], ["Si", 0.8624, 0.1143, 0.3636], ["Si", 0.6387, 0.8736, 0.3691], ["Si", 0.8804, 0.6232, 0.3678], ["Si", 0.9965, 0.246, 0.3256], ["Si", 0.2527, 0.0024, 0.3254], ["Si", 0.9974, 0.748, 0.3242], ["Si", 0.2462, 0.499, 0.3224], ["Si", 0.5038, 0.2541, 0.3273], ["Si", 0.7445, 0.9942, 0.3225], ["Si", 0.5051, 0.7557, 0.3258], ["Si", 0.7524, 0.5007, 0.3265], ["Si", 0.125, 0.125, 0.2834], ["Si", 0.375, 0.375, 0.2834], ["Si", 0.125, 0.625, 0.2834], ["Si", 0.375, 0.875, 0.2834], ["Si", 0.625, 0.125, 0.2834], ["Si", 0.875, 0.375, 0.2834], ["Si", 0.625, 0.625, 0.2834], ["Si", 0.875, 0.875, 0.2834], ["Si", 0.0, 0.0, 0.2429], ["Si", 0.25, 0.25, 0.2429], ["Si", 0.0, 0.5, 0.2429], ["Si", 0.25, 0.75, 0.2429], ["Si", 0.5, 0.0, 0.2429], ["Si", 0.75, 0.25, 0.2429], ["Si", 0.5, 0.5, 0.2429], ["Si", 0.75, 0.75, 0.2429], ["Si", 0.125, 0.375, 0.2024], ["Si", 0.375, 0.125, 0.2024], ["Si", 0.125, 0.875, 0.2024], ["Si", 0.375, 0.625, 0.2024], ["Si", 0.625, 0.375, 0.2024], ["Si", 0.875, 0.125, 0.2024], ["Si", 0.625, 0.875, 0.2024], ["Si", 0.875, 0.625, 0.2024], ["Si", 0.0, 0.25, 0.162], ["Si", 0.25, 0.0, 0.162], ["Si", 0.0, 0.75, 0.162], ["Si", 0.25, 0.5, 0.162], ["Si", 0.5, 0.25, 0.162], ["Si", 0.75, 0.0, 0.162], ["Si", 0.5, 0.75, 0.162], ["Si", 0.75, 0.5, 0.162], ["Si", 0.125, 0.125, 0.1215], ["Si", 0.375, 0.375, 0.1215], ["Si", 0.125, 0.625, 0.1215], ["Si", 0.375, 0.875, 0.1215], ["Si", 0.625, 0.125, 0.1215], ["Si", 0.875, 0.375, 0.1215], ["Si", 0.625, 0.625, 0.1215], ["Si", 0.875, 0.875, 0.1215], ["Si", 0.9991, 0.9987, 0.0816], ["Si", 0.2478, 0.2527, 0.0799], ["Si", 0.0015, 0.4941, 0.0795], ["Si", 0.2533, 0.7483, 0.0797], ["Si", 0.4964, 0.9993, 0.0803], ["Si", 0.7456, 0.2571, 0.0802], ["Si", 0.4958, 0.5014, 0.0802], ["Si", 0.7499, 0.7541, 0.0819], ["Si", 0.1234, 0.3687, 0.0352], ["Si", 0.3656, 0.1214, 0.0406], ["Si", 0.1238, 0.8736, 0.0413], ["Si", 0.3745, 0.6214, 0.0364], ["Si", 0.6149, 0.3784, 0.0378], ["Si", 0.8697, 0.1232, 0.0436], ["Si", 0.6251, 0.8743, 0.0401], ["Si", 0.8707, 0.6243, 0.0427], ["Si", 0.0028, 0.2198, 0.9976], ["Si", 0.2218, 0.0145, 0.9975], ["Si", 0.0184, 0.725, 0.0032], ["Si", 0.2286, 0.5161, 0.9926], ["Si", 0.5043, 0.2262, 0.9988], ["Si", 0.7271, 0.0226, 0.9999], ["Si", 0.5392, 0.7162, 0.0015], ["Si", 0.7079, 0.5493, 0.0032], ["O", 0.0841, 0.2314, 0.7125], ["O", 0.815, 0.9985, 0.84], ["O", 0.7306, 0.7007, 0.453], ["Mg", 0.3592, 0.69, 0.5911], ["O", 0.994, 0.202, 0.5049], ["Mg", 0.7993, 0.8495, 0.8046], ["La", 0.9174, 0.1346, 0.6627], ["Mg", 0.4063, 0.3946, 0.9189], ["O", 0.1558, 0.9338, 0.5053], ["O", 0.7687, 0.2147, 0.5832], ["Mg", 0.2815, 0.5162, 0.4562], ["O", 0.23, 0.195, 0.5538], ["Mg", 0.5061, 0.1506, 0.8784], ["La", 0.7874, 0.9992, 0.5709], ["O", 0.1997, 0.243, 0.4458], ["Mg", 0.1328, 0.3549, 0.663], ["O", 0.6642, 0.1967, 0.9013], ["O", 0.3856, 0.5132, 0.5871], ["Mg", 0.2015, 0.5951, 0.7036], ["Mg", 0.2439, 0.0579, 0.7872], ["Mg", 0.4478, 0.3861, 0.6231], ["Mg", 0.5517, 0.8173, 0.5544], ["O", 0.5768, 0.3644, 0.7411], ["N", 0.287, 0.9629, 0.9562], ["O", 0.8763, 0.6726, 0.7164], ["Mg", 0.8763, 0.6521, 0.9278], ["O", 0.7566, 0.5436, 0.9567], ["La", 0.667, 0.6148, 0.8364], ["Mg", 0.1913, 0.5821, 0.8984], ["La", 0.2739, 0.0212, 0.4548], ["O", 0.3803, 0.9344, 0.7833], ["Mg", 0.1757, 0.3297, 0.7549], ["Mg", 0.9877, 0.0377, 0.7733], ["N", 0.8716, 0.6664, 0.6176], ["O", 0.3546, 0.1398, 0.719], ["Mg", 0.9472, 0.5351, 0.84], ["N", 0.2975, 0.4589, 0.7348], ["O", 0.5808, 0.2225, 0.8257], ["Mg", 0.8566, 0.6326, 0.5557], ["O", 0.0431, 0.9672, 0.8987], ["O", 0.9206, 0.284, 0.9611], ["O", 0.4687, 0.9738, 0.8844], ["Mg", 0.2133, 0.5585, 0.7854], ["N", 0.2564, 0.4601, 0.512], ["O", 0.469, 0.6008, 0.4441], ["O", 0.8242, 0.4537, 0.5374], ["O", 0.4085, 0.1742, 0.4926], ["Mg", 0.9596, 0.6056, 0.7635], ["Mg", 0.2665, 0.8085, 0.7498], ["N", 0.9049, 0.8576, 0.4323], ["Mg", 0.6192, 0.621, 0.4924], ["O", 0.8217, 0.2525, 0.4478], ["O", 0.5505, 0.003, 0.547], ["Mg", 0.9708, 0.0815, 0.8591], ["Mg", 0.3748, 0.1659, 0.6587], ["Mg", 0.6928, 0.6791, 0.7161], ["N", 0.531, 0.507, 0.8902], ["O", 0.1869, 0.7528, 0.6001], ["O", 0.0832, 0.4833, 0.5759], ["Mg", 0.928, 0.3113, 0.7391], ["Mg", 0.6724, 0.6657, 0.6202], ["O", 0.261, 0.4878, 0.9456], ["Mg", 0.7958, 0.4186, 0.4782], ["Mg", 0.1881, 0.0758, 0.703], ["O", 0.1197, 0.6929, 0.7533], ["N", 0.0049, 0.0108, 0.5816], ["O", 0.0968, 0.011, 0.8214], ["N", 0.0331, 0.2543, 0.8715], ["O", 0.4301, 0.2759, 0.9608], ["Mg", 0.0837, 0.8421, 0.557], ["Mg", 0.4159, 0.3182, 0.7179], ["N", 0.8092, 0.3044, 0.6919], ["Mg", 0.8975, 0.8398, 0.6415], ["O", 0.119, 0.6204, 0.9896], ["O", 0.8689, 0.9145, 0.7541], ["N", 0.1343, 0.6133, 0.4279], ["Mg", 0.0052, 0.8234, 0.7251], ["Mg", 0.5928, 0.0264, 0.4895], ["Mg", 0.4147, 0.3009, 0.8201], ["O", 0.0762, 0.5284, 0.6666], ["Mg", 0.6422, 0.3725, 0.7941], ["O", 0.2512, 0.0382, 0.6482], ["O", 0.9632, 0.775, 0.9613], ["Mg", 0.4242, 0.8652, 0.8379], ["La", 0.6902, 0.9332, 0.8954], ["O", 0.4898, 0.4614, 0.8119], ["Mg", 0.3915, 0.5799, 0.8468], ["O", 0.5151, 0.753, 0.9541], ["Mg", 0.8248, 0.8036, 0.494], ["O", 0.2823, 0.3064, 0.6321], ["Mg", 0.0179, 0.2661, 0.4492], ["N", 0.601, 0.4276, 0.497], ["O", 0.2907, 0.7497, 0.6901], ["La", 0.0963, 0.8227, 0.8517], ["Mg", 0.6632, 0.3497, 0.5483], ["Mg", 0.5242, 0.783, 0.7699], ["O", 0.4611, 0.6962, 0.5199], ["N", 0.098, 0.1063, 0.9794], ["O", 0.0399, 0.2528, 0.6256], ["Mg", 0.2621, 0.2815, 0.5007], ["N", 0.3829, 0.3853, 0.4239], ["O", 0.6114, 0.8323, 0.8215], ["Mg", 0.4665, 0.5316, 0.7589], ["Mg", 0.6131, 0.6217, 0.927], ["Mg", 0.8934, 0.563, 0.6697], ["N", 0.6141, 0.1375, 0.4326], ["N", 0.5121, 0.7779, 0.6141], ["O", 0.9059, 0.6986, 0.8169], ["Mg", 0.3796, 0.8445, 0.9226], ["Mg", 0.4679, 0.7125, 0.6744], ["O", 0.625, 0.631, 0.7669], ["N", 0.0271, 0.4357, 0.7845], ["O", 0.0031, 0.5542, 0.8976], ["Mg", 0.1005, 0.5602, 0.5227], ["Mg", 0.4308, 0.5109, 0.5287], ["Mg", 0.2448, 0.3987, 0.5758], ["Mg", 0.5881, 0.9054, 0.6506], ["O", 0.0331, 0.8979, 0.6731], ["Mg", 0.7175, 0.1124, 0.802], ["N", 0.7577, 0.9824, 0.6504], ["Mg", 0.0799, 0.7859, 0.4716], ["O", 0.772, 0.9829, 0.5017], ["O", 0.6428, 0.0789, 0.7494], ["Mg", 0.4347, 0.1463, 0.5498], ["O", 0.8815, 0.1857, 0.7822], ["O", 0.0227, 0.0731, 0.4376], ["N", 0.6157, 0.5849, 0.6708], ["N", 0.7826, 0.4287, 0.8366], ["O", 0.259, 0.2369, 0.7981], ["N", 0.5307, 0.2686, 0.667], ["Mg", 0.199, 0.8596, 0.6495], ["Mg", 0.1807, 0.3263, 0.8434], ["Mg", 0.975, 0.3727, 0.9125], ["O", 0.9633, 0.445, 0.4489], ["Mg", 0.8781, 0.0919, 0.4744], ["O", 0.3541, 0.2598, 0.877], ["Mg", 0.6504, 0.4175, 0.6868], ["O", 0.1423, 0.9653, 0.7457], ["Mg", 0.0654, 0.617, 0.6136], ["La", 0.2132, 0.1132, 0.9136], ["O", 0.7388, 0.7235, 0.8975], ["Mg", 0.9246, 0.31, 0.8213], ["Mg", 0.6521, 0.3551, 0.8744], ["Mg", 0.7274, 0.9506, 0.7178], ["O", 0.7123, 0.7351, 0.5382], ["Mg", 0.165, 0.1331, 0.6067], ["Mg", 0.4264, 0.7651, 0.4655], ["O", 0.2276, 0.5019, 0.8455], ["Mg", 0.6352, 0.2137, 0.6214], ["N", 0.6322, 0.1438, 0.9919], ["N", 0.9917, 0.7155, 0.5202], ["Mg", 0.093, 0.0785, 0.5321], ["N", 0.2882, 0.752, 0.8752], ["O", 0.3703, 0.6808, 0.7866], ["N", 0.5645, 0.8494, 0.7116], ["O", 0.5218, 0.2782, 0.5795], ["La", 0.956, 0.3119, 0.5649], ["Mg", 0.7595, 0.1909, 0.9482], ["N", 0.4774, 0.9364, 0.4514], ["Mg", 0.9765, 0.9552, 0.9521], ["Mg", 0.6545, 0.2163, 0.7144], ["Mg", 0.5135, 0.2938, 0.4628], ["Mg", 0.4767, 0.0135, 0.7384], ["N", 0.7976, 1.0, 0.9554], ["O", 0.2591, 0.7967, 0.4447]]}, "structure_after_r2scan": {"lattice_angstrom": [[10.88, 0.0, 0.0], [0.0, 10.88, 0.0], [0.0, 0.0, 33.589]], "sites_fractional": [["Si", 0.9753, 0.9755, 0.4044], ["Si", 0.2783, 0.2851, 0.4039], ["Si", 0.0242, 0.5181, 0.4091], ["Si", 0.2211, 0.7268, 0.4022], ["Si", 0.5358, 0.0164, 0.4112], ["Si", 0.7345, 0.2203, 0.409], ["Si", 0.476, 0.5037, 0.4039], ["Si", 0.79, 0.765, 0.4119], ["Si", 0.1244, 0.3772, 0.3639], ["Si", 0.3827, 0.1229, 0.368], ["Si", 0.1224, 0.8773, 0.3634], ["Si", 0.3702, 0.6314, 0.3603], ["Si", 0.6345, 0.3836, 0.3706], ["Si", 0.8653, 0.1157, 0.3633], ["Si", 0.6389, 0.874, 0.3688], ["Si", 0.8813, 0.6234, 0.3671], ["Si", 0.9974, 0.2465, 0.3252], ["Si", 0.254, 0.0032, 0.3252], ["Si", 0.9986, 0.7492, 0.3241], ["Si", 0.2476, 0.5004, 0.3225], ["Si", 0.5056, 0.2549, 0.3273], ["Si", 0.7459, 0.9948, 0.3227], ["Si", 0.5062, 0.7568, 0.3252], ["Si", 0.7535, 0.5015, 0.3258], ["Si", 0.125, 0.125, 0.2834], ["Si", 0.375, 0.375, 0.2834], ["Si", 0.125, 0.625, 0.2834], ["Si", 0.375, 0.875, 0.2834], ["Si", 0.625, 0.125, 0.2834], ["Si", 0.875, 0.375, 0.2834], ["Si", 0.625, 0.625, 0.2834], ["Si", 0.875, 0.875, 0.2834], ["Si", 0.0, 0.0, 0.2429], ["Si", 0.25, 0.25, 0.2429], ["Si", 0.0, 0.5, 0.2429], ["Si", 0.25, 0.75, 0.2429], ["Si", 0.5, 0.0, 0.2429], ["Si", 0.75, 0.25, 0.2429], ["Si", 0.5, 0.5, 0.2429], ["Si", 0.75, 0.75, 0.2429], ["Si", 0.125, 0.375, 0.2024], ["Si", 0.375, 0.125, 0.2024], ["Si", 0.125, 0.875, 0.2024], ["Si", 0.375, 0.625, 0.2024], ["Si", 0.625, 0.375, 0.2024], ["Si", 0.875, 0.125, 0.2024], ["Si", 0.625, 0.875, 0.2024], ["Si", 0.875, 0.625, 0.2024], ["Si", 0.0, 0.25, 0.162], ["Si", 0.25, 0.0, 0.162], ["Si", 0.0, 0.75, 0.162], ["Si", 0.25, 0.5, 0.162], ["Si", 0.5, 0.25, 0.162], ["Si", 0.75, 0.0, 0.162], ["Si", 0.5, 0.75, 0.162], ["Si", 0.75, 0.5, 0.162], ["Si", 0.125, 0.125, 0.1215], ["Si", 0.375, 0.375, 0.1215], ["Si", 0.125, 0.625, 0.1215], ["Si", 0.375, 0.875, 0.1215], ["Si", 0.625, 0.125, 0.1215], ["Si", 0.875, 0.375, 0.1215], ["Si", 0.625, 0.625, 0.1215], ["Si", 0.875, 0.875, 0.1215], ["Si", 0.9994, 0.9983, 0.0815], ["Si", 0.2484, 0.2521, 0.08], ["Si", 0.0021, 0.4942, 0.0795], ["Si", 0.2546, 0.7465, 0.0797], ["Si", 0.4986, 0.9983, 0.0803], ["Si", 0.7456, 0.2557, 0.0802], ["Si", 0.4968, 0.4994, 0.0799], ["Si", 0.7523, 0.7526, 0.0818], ["Si", 0.1241, 0.369, 0.0353], ["Si", 0.367, 0.1201, 0.0412], ["Si", 0.1247, 0.8715, 0.0415], ["Si", 0.3766, 0.6209, 0.0361], ["Si", 0.6165, 0.3761, 0.0372], ["Si", 0.8711, 0.1244, 0.0432], ["Si", 0.6274, 0.8731, 0.0402], ["Si", 0.8729, 0.6233, 0.042], ["Si", 0.0068, 0.2204, 0.9979], ["Si", 0.2251, 0.0122, 0.9989], ["Si", 0.0216, 0.7231, 0.0022], ["Si", 0.2308, 0.5147, 0.993], ["Si", 0.5048, 0.2214, 0.9979], ["Si", 0.7302, 0.0206, 0.9996], ["Si", 0.5435, 0.7132, 0.0017], ["Si", 0.7098, 0.5471, 0.003], ["O", 0.0986, 0.2298, 0.7123], ["O", 0.827, 0.9979, 0.8391], ["O", 0.7328, 0.7026, 0.4524], ["Mg", 0.3614, 0.6924, 0.5935], ["O", 0.0027, 0.207, 0.5053], ["Mg", 0.8087, 0.8476, 0.8047], ["La", 0.9465, 0.1045, 0.66], ["Mg", 0.4132, 0.3921, 0.9196], ["O", 0.161, 0.9359, 0.5068], ["O", 0.7695, 0.2071, 0.5784], ["Mg", 0.2854, 0.5194, 0.4549], ["O", 0.2387, 0.1972, 0.553], ["Mg", 0.5162, 0.1494, 0.879], ["La", 0.801, 0.9864, 0.5729], ["O", 0.2031, 0.2438, 0.4452], ["Mg", 0.1444, 0.3502, 0.6645], ["O", 0.6745, 0.1985, 0.9009], ["O", 0.3914, 0.5174, 0.5869], ["Mg", 0.2083, 0.593, 0.7037], ["Mg", 0.2497, 0.0518, 0.7904], ["Mg", 0.4574, 0.3912, 0.6238], ["Mg", 0.5553, 0.8199, 0.5544], ["O", 0.5909, 0.3598, 0.7399], ["N", 0.2921, 0.9625, 0.9571], ["O", 0.8778, 0.6742, 0.7099], ["Mg", 0.8807, 0.6486, 0.9279], ["O", 0.7587, 0.5402, 0.9562], ["La", 0.6747, 0.6122, 0.8354], ["Mg", 0.198, 0.578, 0.899], ["La", 0.28, 0.024, 0.4573], ["O", 0.3889, 0.9327, 0.7838], ["Mg", 0.1843, 0.3298, 0.7554], ["Mg", 0.9933, 0.0356, 0.7758], ["N", 0.8669, 0.645, 0.6187], ["O", 0.3733, 0.1375, 0.7179], ["Mg", 0.9556, 0.5334, 0.8384], ["N", 0.3066, 0.4551, 0.7334], ["O", 0.5879, 0.2156, 0.8244], ["Mg", 0.8585, 0.6302, 0.5564], ["O", 0.0523, 0.9716, 0.901], ["O", 0.9275, 0.2817, 0.9601], ["O", 0.4818, 0.9714, 0.885], ["Mg", 0.2174, 0.5572, 0.7853], ["N", 0.2616, 0.4652, 0.5109], ["O", 0.469, 0.6008, 0.4421], ["O", 0.8295, 0.4527, 0.5364], ["O", 0.4124, 0.1802, 0.4917], ["Mg", 0.9617, 0.6076, 0.761], ["Mg", 0.276, 0.8053, 0.7507], ["N", 0.9056, 0.8583, 0.4301], ["Mg", 0.6276, 0.6236, 0.4934], ["O", 0.8257, 0.2526, 0.4477], ["O", 0.5515, 0.0044, 0.5463], ["Mg", 0.9812, 0.0819, 0.8611], ["Mg", 0.3868, 0.1629, 0.6582], ["Mg", 0.6915, 0.6715, 0.7139], ["N", 0.5355, 0.5031, 0.8897], ["O", 0.1877, 0.7523, 0.6011], ["O", 0.0888, 0.4825, 0.576], ["Mg", 0.9401, 0.3115, 0.737], ["Mg", 0.667, 0.6536, 0.621], ["O", 0.2656, 0.4819, 0.9461], ["Mg", 0.8002, 0.42, 0.4775], ["Mg", 0.2071, 0.0811, 0.7063], ["O", 0.1253, 0.6919, 0.7522], ["N", 0.0113, 0.0202, 0.5826], ["O", 0.1031, 0.0037, 0.8226], ["N", 0.0401, 0.2568, 0.8698], ["O", 0.4292, 0.2625, 0.9587], ["Mg", 0.0889, 0.8444, 0.5588], ["Mg", 0.4295, 0.3145, 0.718], ["N", 0.8263, 0.3262, 0.6884], ["Mg", 0.8858, 0.7949, 0.656], ["O", 0.123, 0.62, 0.9874], ["O", 0.8795, 0.9119, 0.754], ["N", 0.1369, 0.6144, 0.4258], ["Mg", 0.0234, 0.8298, 0.727], ["Mg", 0.6015, 0.0239, 0.4899], ["Mg", 0.4241, 0.2954, 0.8196], ["O", 0.0863, 0.5223, 0.6666], ["Mg", 0.6502, 0.368, 0.7937], ["O", 0.2504, 0.0408, 0.6498], ["O", 0.9684, 0.7739, 0.9598], ["Mg", 0.4352, 0.8642, 0.839], ["La", 0.7017, 0.9318, 0.896], ["O", 0.4965, 0.4568, 0.8108], ["Mg", 0.3984, 0.5742, 0.847], ["O", 0.5211, 0.7503, 0.9541], ["Mg", 0.8307, 0.8038, 0.4935], ["O", 0.2922, 0.3027, 0.6309], ["Mg", 0.0218, 0.2674, 0.449], ["N", 0.606, 0.4306, 0.495], ["O", 0.2924, 0.752, 0.6901], ["La", 0.1022, 0.8196, 0.8571], ["Mg", 0.6682, 0.3493, 0.5461], ["Mg", 0.5321, 0.7793, 0.7699], ["O", 0.4697, 0.6992, 0.5181], ["N", 0.1031, 0.1061, 0.9811], ["O", 0.0496, 0.251, 0.6264], ["Mg", 0.2651, 0.2862, 0.5003], ["N", 0.3847, 0.3858, 0.4217], ["O", 0.6207, 0.8304, 0.8201], ["Mg", 0.4724, 0.529, 0.7582], ["Mg", 0.6167, 0.6195, 0.9265], ["Mg", 0.899, 0.5223, 0.6703], ["N", 0.618, 0.1393, 0.431], ["N", 0.5168, 0.7815, 0.614], ["O", 0.9104, 0.6954, 0.8147], ["Mg", 0.3872, 0.8445, 0.9239], ["Mg", 0.4668, 0.7176, 0.675], ["O", 0.6323, 0.6267, 0.7655], ["N", 0.0336, 0.4372, 0.7814], ["O", 0.009, 0.5546, 0.8965], ["Mg", 0.1045, 0.5611, 0.5237], ["Mg", 0.4346, 0.5167, 0.5283], ["Mg", 0.2522, 0.4024, 0.5761], ["Mg", 0.5974, 0.9037, 0.6513], ["O", 0.0308, 0.8878, 0.6725], ["Mg", 0.7275, 0.1115, 0.8014], ["N", 0.77, 0.9719, 0.6524], ["Mg", 0.089, 0.7892, 0.4733], ["O", 0.7795, 0.9826, 0.5019], ["O", 0.657, 0.0797, 0.7478], ["Mg", 0.4406, 0.151, 0.5489], ["O", 0.8901, 0.1861, 0.7796], ["O", 0.0262, 0.0726, 0.4381], ["N", 0.5966, 0.5783, 0.6705], ["N", 0.7901, 0.4263, 0.8352], ["O", 0.2664, 0.2321, 0.7977], ["N", 0.544, 0.2642, 0.6651], ["Mg", 0.1979, 0.8609, 0.6504], ["Mg", 0.1938, 0.3217, 0.8448], ["Mg", 0.98, 0.3718, 0.9116], ["O", 0.9663, 0.447, 0.448], ["Mg", 0.8843, 0.0962, 0.4763], ["O", 0.362, 0.2582, 0.8761], ["Mg", 0.6543, 0.4164, 0.6859], ["O", 0.1504, 0.9655, 0.7458], ["Mg", 0.0653, 0.6132, 0.615], ["La", 0.2254, 0.1193, 0.9173], ["O", 0.7452, 0.7213, 0.8966], ["Mg", 0.9341, 0.3097, 0.8195], ["Mg", 0.6627, 0.3572, 0.8752], ["Mg", 0.7359, 0.9455, 0.7186], ["O", 0.7182, 0.7365, 0.5375], ["Mg", 0.1825, 0.1433, 0.607], ["Mg", 0.4332, 0.7651, 0.4639], ["O", 0.2328, 0.5003, 0.845], ["Mg", 0.6423, 0.2135, 0.6183], ["N", 0.6318, 0.1382, 0.9905], ["N", 0.9961, 0.7185, 0.5208], ["Mg", 0.0996, 0.0826, 0.5333], ["N", 0.2976, 0.7507, 0.8753], ["O", 0.377, 0.6777, 0.7849], ["N", 0.5714, 0.8465, 0.7117], ["O", 0.5276, 0.2856, 0.5779], ["La", 0.9581, 0.3105, 0.5667], ["Mg", 0.7654, 0.1911, 0.9487], ["N", 0.4823, 0.9376, 0.451], ["Mg", 0.9845, 0.9567, 0.9544], ["Mg", 0.6761, 0.2165, 0.7122], ["Mg", 0.5175, 0.2967, 0.462], ["Mg", 0.4898, 0.0136, 0.7398], ["N", 0.8043, 0.9987, 0.9554], ["O", 0.2623, 0.7983, 0.4443]]}, "definitions": "The barrier for holes is the channel's valence edge less the insulator's, and that for electrons is the insulator's conduction edge less the channel's. By our own rule, the glass's valence edge passes over one filled level for every 20 anions, which in oxides usually puts it 0.2 to 0.7 eV under the highest, and with nitrogen can put it further. Its conduction edge passes over up to as many empty levels that are spread over fewer than ten atoms.", "run_times": ["r²SCAN and HSE06 on the channel's crystal in our DFT code (8 atoms): 26 s on 16 vCPUs (Intel Xeon).", "melt, quench and vibrations of the glass with PET-MAD, 6 runs (132 atoms): 1,288 to 1,425 s each on 4 vCPUs (Intel Xeon).", "r²SCAN relaxation of the glass in our DFT code, 6 runs (132 atoms): 103 to 543 s each on 16 vCPUs (AMD EPYC).", "levels of the glass in our DFT code, once with HSE06 and twice with dielectric-dependent PBE0, 6 runs (132 atoms): 415 to 891 s each on 16 vCPUs (AMD EPYC, Intel Xeon).", "melt and quench of the insulator on the channel with PET-MAD, 10 runs (253 atoms): 790 to 1,354 s each on 16 vCPUs (AMD EPYC, Intel Xeon).", "r²SCAN relaxation of the stack in our DFT code, 10 runs (253 atoms): 148 to 351 s each on 16 vCPUs (AMD EPYC)."]}